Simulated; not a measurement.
{"series": "Ions by the loss of H from MH2(SMe), in the gas", "what_changes": "the central atom, M", "about": "These values are gathered from the members' own records, and the series may have further members that aren't given here. A pair of members is compared in the methods that have both. The methods disagree on it if two put it in opposite orders, each by more than any stated margin, and it's otherwise too close to tell if one is within that margin. Signs are counted likewise. A percentage is null where the mean size is within the margin. Agreement between methods doesn't show that they're right.", "quantities": [{"quantity": "the threshold at 0 K of dissociative attachment, with the electron on what is lost, in eV", "methods_and_checks": ["A threshold is the least energy that an electron has to bring for the parts at rest, with no barrier or resonance calculated, and a negative one means that the step gives out energy. Single points in PySCF, in a triple-zeta basis with diffuse functions (quadruple zeta for CCSD(T)), on ωB97X-D3(BJ) structures, with a shared spin–orbit shift and, unless the value is vertical, zero-point energy. A member may never have been made. Each ion has the lowest form that any start reached. Other isomers weren't searched for, and may lie lower. Thresholds of attachment aren't checked against measurements."], "members": [{"member": "e⁻ + BH2(SMe) → BH(SMe) + H⁻", "ωB97M-V": 3.69, "PBE0-D3(BJ)": 3.64, "r²SCAN-D4": 3.5, "B2GP-PLYP-D3(BJ)": 3.82, "CCSD(T)": 3.67}, {"member": "e⁻ + AlH2(SMe) → AlH(SMe) + H⁻", "ωB97M-V": 2.87, "PBE0-D3(BJ)": 2.77, "r²SCAN-D4": 2.71, "B2GP-PLYP-D3(BJ)": 2.97, "CCSD(T)": 2.85}, {"member": "e⁻ + GaH2(SMe) → GaH(SMe) + H⁻", "ωB97M-V": 2.61, "PBE0-D3(BJ)": 2.64, "r²SCAN-D4": 2.58, "B2GP-PLYP-D3(BJ)": 2.78, "CCSD(T)": 2.68}, {"member": "e⁻ + InH2(SMe) → InH(SMe) + H⁻", "ωB97M-V": 2.26, "PBE0-D3(BJ)": 2.26, "r²SCAN-D4": 2.18, "B2GP-PLYP-D3(BJ)": 2.36, "CCSD(T)": 2.27}, {"member": "e⁻ + SiH2(SMe) → SiH(SMe) + H⁻", "ωB97M-V": 1.35, "PBE0-D3(BJ)": 1.7, "r²SCAN-D4": 1.73, "B2GP-PLYP-D3(BJ)": 1.71, "CCSD(T)": 1.49}, {"member": "e⁻ + PH2(SMe) → PH(SMe) + H⁻", "ωB97M-V": 2.39, "PBE0-D3(BJ)": 2.41, "r²SCAN-D4": 2.29, "B2GP-PLYP-D3(BJ)": 2.53, "CCSD(T)": 2.41}, {"member": "e⁻ + AsH2(SMe) → AsH(SMe) + H⁻", "ωB97M-V": 2.07, "PBE0-D3(BJ)": 2.15, "r²SCAN-D4": 2.05, "B2GP-PLYP-D3(BJ)": 2.24, "CCSD(T)": 2.13}, {"member": "e⁻ + SbH2(SMe) → SbH(SMe) + H⁻", "ωB97M-V": 1.89, "PBE0-D3(BJ)": 1.97, "r²SCAN-D4": 1.88, "B2GP-PLYP-D3(BJ)": 2.06, "CCSD(T)": 1.93}], "agreement": {"margin": 0.05, "all methods": {"on_each_member's_sign": {"agree": 8, "disagree": 0}, "on_each_pair's_order": {"agree": 28, "disagree": 0}}, "PBE0-D3(BJ) against ωB97M-V": {"on_each_member's_sign": {"agree": 8, "disagree": 0}, "on_each_pair's_order": {"agree": 28, "disagree": 0}, "mean_difference": 0.0513, "mean_absolute_difference_as_percent_of_the_mean_size": 3.7, "mean_absolute_difference_in_changes_between_members_as_percent_of_their_mean_size": 17.6}, "r²SCAN-D4 against ωB97M-V": {"on_each_member's_sign": {"agree": 8, "disagree": 0}, "on_each_pair's_order": {"agree": 28, "disagree": 0}, "mean_difference": -0.0262, "mean_absolute_difference_as_percent_of_the_mean_size": 5.1, "mean_absolute_difference_in_changes_between_members_as_percent_of_their_mean_size": 21.8}, "B2GP-PLYP-D3(BJ) against ωB97M-V": {"on_each_member's_sign": {"agree": 8, "disagree": 0}, "on_each_pair's_order": {"agree": 28, "disagree": 0}, "mean_difference": 0.168, "mean_absolute_difference_as_percent_of_the_mean_size": 7.0, "mean_absolute_difference_in_changes_between_members_as_percent_of_their_mean_size": 10.1}, "CCSD(T) against ωB97M-V": {"on_each_member's_sign": {"agree": 8, "disagree": 0}, "on_each_pair's_order": {"agree": 28, "disagree": 0}, "mean_difference": 0.0375, "mean_absolute_difference_as_percent_of_the_mean_size": 2.0, "mean_absolute_difference_in_changes_between_members_as_percent_of_their_mean_size": 7.6}}}, {"quantity": "the threshold at 0 K of dissociative ionisation, in eV", "methods_and_checks": ["A threshold is the least energy that an electron has to bring for the parts at rest, with no barrier or resonance calculated, and a negative one means that the step gives out energy. Single points in PySCF, in a triple-zeta basis with diffuse functions (quadruple zeta for CCSD(T)), on ωB97X-D3(BJ) structures, with a shared spin–orbit shift and, unless the value is vertical, zero-point energy. A member may never have been made. Each ion has the lowest form that any start reached. Other isomers weren't searched for, and may lie lower. The check that follows covers only the members that are marked as within it. On 16 measured thresholds of dissociative ionisation (of halomethanes, three hydrides and three carbonyls), ωB97M-V is off by a mean of 0.25 eV (2.1%), which passes the limit of 3% that was set beforehand, as do its trends."], "members": [{"member": "e⁻ + BH2(SMe) → BH(SMe)⁺ + H + 2 e⁻", "ωB97M-V": 11.47, "PBE0-D3(BJ)": 11.5, "r²SCAN-D4": 11.51, "B2GP-PLYP-D3(BJ)": 11.42, "CCSD(T)": 11.53}, {"member": "e⁻ + AlH2(SMe) → AlH(SMe)⁺ + H + 2 e⁻", "ωB97M-V": 10.42, "PBE0-D3(BJ)": 10.35, "r²SCAN-D4": 10.44, "B2GP-PLYP-D3(BJ)": 10.34, "CCSD(T)": 10.49}, {"member": "e⁻ + GaH2(SMe) → GaH(SMe)⁺ + H + 2 e⁻", "ωB97M-V": 10.19, "PBE0-D3(BJ)": 10.1, "r²SCAN-D4": 10.23, "B2GP-PLYP-D3(BJ)": 10.1, "CCSD(T)": 10.27}, {"member": "e⁻ + InH2(SMe) → InH(SMe)⁺ + H + 2 e⁻", "ωB97M-V": 9.7, "PBE0-D3(BJ)": 9.56, "r²SCAN-D4": 9.65, "B2GP-PLYP-D3(BJ)": 9.55, "CCSD(T)": 9.7}, {"member": "e⁻ + SiH2(SMe) → SiH(SMe)⁺ + H + 2 e⁻", "ωB97M-V": 10.64, "PBE0-D3(BJ)": 10.65, "r²SCAN-D4": 10.68, "B2GP-PLYP-D3(BJ)": 10.6, "CCSD(T)": 10.74}, {"member": "e⁻ + PH2(SMe) → PH(SMe)⁺ + H + 2 e⁻", "ωB97M-V": 10.71, "PBE0-D3(BJ)": 10.72, "r²SCAN-D4": 10.72, "B2GP-PLYP-D3(BJ)": 10.64, "CCSD(T)": 10.74}, {"member": "e⁻ + AsH2(SMe) → AsH(SMe)⁺ + H + 2 e⁻", "ωB97M-V": 10.41, "PBE0-D3(BJ)": 10.37, "r²SCAN-D4": 10.38, "B2GP-PLYP-D3(BJ)": 10.29, "CCSD(T)": 10.41}, {"member": "e⁻ + SbH2(SMe) → SbH(SMe)⁺ + H + 2 e⁻", "ωB97M-V": 10.1, "PBE0-D3(BJ)": 9.99, "r²SCAN-D4": 10.01, "B2GP-PLYP-D3(BJ)": 9.92, "CCSD(T)": 10.04}], "agreement": {"margin": 0.05, "all methods": {"on_each_member's_sign": {"agree": 8, "disagree": 0}, "on_each_pair's_order": {"agree": 26, "disagree": 0, "too_close_to_tell": 2}}, "PBE0-D3(BJ) against ωB97M-V": {"on_each_member's_sign": {"agree": 8, "disagree": 0}, "on_each_pair's_order": {"agree": 27, "disagree": 0, "too_close_to_tell": 1}, "mean_difference": -0.05, "mean_absolute_difference_as_percent_of_the_mean_size": 0.6, "mean_absolute_difference_in_changes_between_members_as_percent_of_their_mean_size": 12.6}, "r²SCAN-D4 against ωB97M-V": {"on_each_member's_sign": {"agree": 8, "disagree": 0}, "on_each_pair's_order": {"agree": 26, "disagree": 0, "too_close_to_tell": 2}, "mean_difference": -0.0025, "mean_absolute_difference_as_percent_of_the_mean_size": 0.4, "mean_absolute_difference_in_changes_between_members_as_percent_of_their_mean_size": 9.4}, "B2GP-PLYP-D3(BJ) against ωB97M-V": {"on_each_member's_sign": {"agree": 8, "disagree": 0}, "on_each_pair's_order": {"agree": 26, "disagree": 0, "too_close_to_tell": 2}, "mean_difference": -0.0975, "mean_absolute_difference_as_percent_of_the_mean_size": 0.9, "mean_absolute_difference_in_changes_between_members_as_percent_of_their_mean_size": 9.8}, "CCSD(T) against ωB97M-V": {"on_each_member's_sign": {"agree": 8, "disagree": 0}, "on_each_pair's_order": {"agree": 26, "disagree": 0, "too_close_to_tell": 2}, "mean_difference": 0.035, "mean_absolute_difference_as_percent_of_the_mean_size": 0.5, "mean_absolute_difference_in_changes_between_members_as_percent_of_their_mean_size": 10.5}}}, {"quantity": "the threshold at 0 K of dissociative attachment, with the electron on what remains, in eV", "methods_and_checks": ["A threshold is the least energy that an electron has to bring for the parts at rest, with no barrier or resonance calculated, and a negative one means that the step gives out energy. Single points in PySCF, in a triple-zeta basis with diffuse functions (quadruple zeta for CCSD(T)), on ωB97X-D3(BJ) structures, with a shared spin–orbit shift and, unless the value is vertical, zero-point energy. A member may never have been made. Each ion has the lowest form that any start reached. Other isomers weren't searched for, and may lie lower. Thresholds of attachment aren't checked against measurements."], "members": [{"member": "e⁻ + BH2(SMe) → BH(SMe)⁻ + H", "ωB97M-V": 3.74, "PBE0-D3(BJ)": 3.68, "r²SCAN-D4": 3.68, "B2GP-PLYP-D3(BJ)": 3.77, "CCSD(T)": 3.67}, {"member": "e⁻ + AlH2(SMe) → AlH(SMe)⁻ + H", "ωB97M-V": 2.05, "PBE0-D3(BJ)": 1.92, "r²SCAN-D4": 2.03, "B2GP-PLYP-D3(BJ)": 2.07, "CCSD(T)": 2.01}, {"member": "e⁻ + GaH2(SMe) → GaH(SMe)⁻ + H", "ωB97M-V": 1.61, "PBE0-D3(BJ)": 1.57, "r²SCAN-D4": 1.63, "B2GP-PLYP-D3(BJ)": 1.63, "CCSD(T)": 1.63}, {"member": "e⁻ + InH2(SMe) → InH(SMe)⁻ + H", "ωB97M-V": 1.08, "PBE0-D3(BJ)": 1.0, "r²SCAN-D4": 1.02, "B2GP-PLYP-D3(BJ)": 0.96, "CCSD(T)": 1.0}, {"member": "e⁻ + SiH2(SMe) → SiH(SMe)⁻ + H", "ωB97M-V": 1.5, "PBE0-D3(BJ)": 1.48, "r²SCAN-D4": 1.53, "B2GP-PLYP-D3(BJ)": 1.55, "CCSD(T)": 1.5}, {"member": "e⁻ + PH2(SMe) → PH(SMe)⁻ + H", "ωB97M-V": 1.85, "PBE0-D3(BJ)": 1.79, "r²SCAN-D4": 1.79, "B2GP-PLYP-D3(BJ)": 1.82, "CCSD(T)": 1.81}, {"member": "e⁻ + AsH2(SMe) → AsH(SMe)⁻ + H", "ωB97M-V": 1.5, "PBE0-D3(BJ)": 1.46, "r²SCAN-D4": 1.48, "B2GP-PLYP-D3(BJ)": 1.47, "CCSD(T)": 1.46}, {"member": "e⁻ + SbH2(SMe) → SbH(SMe)⁻ + H", "ωB97M-V": 1.16, "PBE0-D3(BJ)": 1.12, "r²SCAN-D4": 1.15, "B2GP-PLYP-D3(BJ)": 1.13, "CCSD(T)": 1.13}], "agreement": {"margin": 0.05, "all methods": {"on_each_member's_sign": {"agree": 8, "disagree": 0}, "on_each_pair's_order": {"agree": 27, "disagree": 0, "too_close_to_tell": 1}}, "PBE0-D3(BJ) against ωB97M-V": {"on_each_member's_sign": {"agree": 8, "disagree": 0}, "on_each_pair's_order": {"agree": 27, "disagree": 0, "too_close_to_tell": 1}, "mean_difference": -0.0587, "mean_absolute_difference_as_percent_of_the_mean_size": 3.2, "mean_absolute_difference_in_changes_between_members_as_percent_of_their_mean_size": 4.3}, "r²SCAN-D4 against ωB97M-V": {"on_each_member's_sign": {"agree": 8, "disagree": 0}, "on_each_pair's_order": {"agree": 27, "disagree": 0, "too_close_to_tell": 1}, "mean_difference": -0.0225, "mean_absolute_difference_as_percent_of_the_mean_size": 1.9, "mean_absolute_difference_in_changes_between_members_as_percent_of_their_mean_size": 4.9}, "B2GP-PLYP-D3(BJ) against ωB97M-V": {"on_each_member's_sign": {"agree": 8, "disagree": 0}, "on_each_pair's_order": {"agree": 27, "disagree": 0, "too_close_to_tell": 1}, "mean_difference": -0.0113, "mean_absolute_difference_as_percent_of_the_mean_size": 2.3, "mean_absolute_difference_in_changes_between_members_as_percent_of_their_mean_size": 7.0}, "CCSD(T) against ωB97M-V": {"on_each_member's_sign": {"agree": 8, "disagree": 0}, "on_each_pair's_order": {"agree": 27, "disagree": 0, "too_close_to_tell": 1}, "mean_difference": -0.035, "mean_absolute_difference_as_percent_of_the_mean_size": 2.2, "mean_absolute_difference_in_changes_between_members_as_percent_of_their_mean_size": 4.5}}}]}